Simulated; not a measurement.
{"formula": "CuAgGa4", "space_group": "P4/mmm", "property": "orbital make-up of the electronic states", "method": {"name": "r²SCAN, with Löwdin's projections of the states", "program": "our DFT code", "known_error": "In our tests on 61 crystals, our DFT code and VASP agreed within 0.05 eV on a centre and 1 point on a share nine times in ten, but another choice of orbitals often changes a share by 10 to 60% of itself, and typically moves a centre by 0.1 eV, or by 0.3 for an early metal's d and 0.7 for a metal's p."}, "notes": ["Our DFT code projects the states on free atoms' orbitals, made orthogonal by Löwdin's method, and our own script averages over energy, so counts and shares are approximate.", "A shell's centre is the mean energy of the middle 80% of its filled states, over all its element's atoms, and its marks are the means around their 10% and 90% points. Its count includes its share of the bonds, so a formally empty shell has one too.", "Energies are from the Fermi level, and states are counted down to −12 eV, or −17 for Ga 4s and Ga 4p. A shell may have gaps between its marks, so its centre is a mean and needn't be a level. Weight in a distant band can pull a mark far out, and the centre too.", "Densities of states are of both spins, and are converged to about 5%, except beside narrow peaks and in dips. Those at the Fermi level are averaged over about 0.1 eV, so beside a steep edge they take in its tail.", "The rest of the states lies in shells that aren't named, such as most elements' outer s, or in no orbital, as between the atoms. Most metals' empty p shells aren't projected on, so their neighbours' counts and shares take in part of that weight."], "structure": {"cell": {"a": 4.081, "c": 6.299}, "sites": [["Cu", "1a", 0, 0, 0], ["Ag", "1d", 0.5, 0.5, 0.5], ["Ga", "4i", 0, 0.5, 0.2246]], "relaxed_in": "r²SCAN", "starting_structure": "a calculated one from the Alexandria database"}, "values": {"filled_shells": {"Cu 3d": {"electrons_per_atom": 9.6, "centre_eV": -4.04, "lower_mark_eV": -5.0, "upper_mark_eV": -3.0}, "Ag 4d": {"electrons_per_atom": 9.6, "centre_eV": -5.75, "lower_mark_eV": -6.8, "upper_mark_eV": -4.6}, "Ga 4s": {"electrons_per_atom": 1.2, "centre_eV": -6.28, "lower_mark_eV": -9.6, "upper_mark_eV": -1.4}, "Ga 4p": {"electrons_per_atom": 2.1, "centre_eV": -3.68, "lower_mark_eV": -8.3, "upper_mark_eV": -0.7}}, "states_at_the_fermi_level_per_eV_per_atom": 0.27, "mean_states_per_eV_per_atom_in_ranges_from_the_fermi_level": {"−1.5 to 0 eV": 0.34, "−0.3 to 0 eV": 0.3, "0 to 0.3 eV": 0.26, "0 to 1.5 eV": 0.29}, "shares_at_the_fermi_level_percent": {"Ga 4p": 64, "Ga 4s": 21, "Cu 3d": 5, "Ag 4d": 3, "the rest": 7}, "states_at_the_fermi_level_per_eV_per_atom_of_its_element": {"Cu 3d": 0.08, "Ag 4d": 0.057, "Ga 4s": 0.084, "Ga 4p": 0.26}}, "ground_state": {"method": "r²SCAN", "program": "our DFT code", "energy_above_hull_meV_per_atom": 35, "magnetic_order": "none"}, "notes_on_the_results": {"notes": ["Within 1.5 eV of the Fermi level the density of states, per eV and atom and averaged over about 0.1 eV, is highest (0.39) at the lower end of that range. Within 1.5 eV of the Fermi level it is lowest (0.26) at +0.20 eV."]}, "run_times": {"this_property": ["Our DFT code, r²SCAN single point with density of states (6 atoms, 486 k-points, 2,816-point k-mesh for the density of states): 30 s on 4 vCPUs (AMD EPYC)."]}}